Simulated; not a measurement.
{"formula": "SnGeO3", "space_group": "P2_1/c", "property": "Mössbauer parameters", "of": {"nucleus": "119Sn"}, "method": {"name": "r²SCAN+rVV10", "program": "dft", "known_error": "In our tests its isomer shifts missed 27 measured ones by 0.12 mm/s on average, and its splittings were typically a quarter off, and too large for tin(II)."}, "notes": ["The parameters are for atoms at rest. Velocities are for the γ ray of 23.87 keV. The splitting has the sign of eQVzz, for the excited level's tabulated quadrupole moment Q of −132 mb (Stone, IAEA, INDC(NDS)-0833, 2021).", "The isomer shift is against CaSnO₃ or SnO₂, from the density at the nucleus by a straight line that is fitted to the measured shifts of 27 sites. How well it ranks similar crystals hasn't been tested.", "Spin–orbit coupling is left out, which can move the gradients at and beside Sn. In our tests it moved some heavy elements' by next to nothing, and Bi's in Bi₂Se₃ by over half.", "The remaining notes are on the crystal's structure and ground state.", "The gap in r²SCAN+rVV10 is typically 20 to 30% too narrow, by our tests."], "caution": "The crystal's structure or ground state is in some doubt; see the notes after the results.", "values": {"sites": {"Sn": {"isomer_shift_mm_per_s": 3.22, "quadrupole_splitting_mm_per_s": 1.84, "Vzz_1e21_V_per_m2": -21.2, "asymmetry": 0.52, "Vzz_axis": "at 50° to its shortest bond (to O)"}}}, "structure": {"cell": {"a": 6.874, "b": 9.084, "c": 5.8, "beta": 104.42}, "sites": [["Sn", "4e", 0.1307, 0.0793, 0.2857], ["Ge", "4e", 0.2852, 0.7367, 0.5172], ["O", "4e", 0.1024, 0.6236, 0.9642], ["O", "4e", 0.1573, 0.5687, 0.4745], ["O", "4e", 0.435, 0.7427, 0.8121]], "relaxed_in": "r²SCAN+rVV10", "starting_structure": "a calculated one from the Alexandria database"}, "ground_state": {"method": "r²SCAN+rVV10", "program": "dft", "energy_above_hull_meV_per_atom": 128, "magnetic_order": "none"}, "notes_on_the_results": {"notes": ["By Löwdin's projections, Sn's valence shell holds 1.72 s and 1.32 p electrons, of which the p orbital along the axis of Vzz holds 0.62 electrons, and the two across it 0.35 each on average. These counts move charge from anions to cations, so they compare only between sites with like neighbours, and to about 0.03 electron. In our tests such counts followed large changes of a gradient, but not always those of about 10%. In a few test crystals an s electron was worth about +3.6 mm/s of shift, and a p electron −0.4.", "The remaining notes are on the crystal's structure and ground state.", "Another structure of this formula, one from OQMD in space group R-3, lies 106 meV per atom below the crystal."]}, "run_times": {"this_property": ["r²SCAN+rVV10 single point with electric field gradients (20 atoms, 120 k-points): 15 s on 16 vCPUs (AMD EPYC).", "r²SCAN+rVV10 single point (20 atoms, 120 k-points): 19 s on 16 vCPUs (AMD EPYC).", "Together these used 9.1 vCPU-minutes."]}}